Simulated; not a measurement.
{"formula": "KNa3Al4Se6", "space_group": "C2/m", "property": "orbital make-up of the electronic states", "method": {"name": "r²SCAN+rVV10, with Löwdin's projections of the states", "program": "our DFT code", "known_error": "In our tests on 61 crystals, our DFT code and VASP agreed within 0.05 eV on a centre and 1 point on a share nine times in ten, but another choice of orbitals often changes a share by 10 to 60% of itself, and typically moves a centre by 0.1 eV, or by 0.3 for an early metal's d and 0.7 for a metal's p."}, "notes": ["Our DFT code projects the states on free atoms' orbitals, made orthogonal by Löwdin's method, and our own script averages over energy, so counts and shares are approximate.", "A shell's centre is the mean energy of the middle 80% of its filled states, over all its element's atoms, and its marks are the means around their 10% and 90% points. Its count includes its share of the bonds, so a formally empty shell has one too.", "Energies are from the valence-band top, and states are counted down to −17 eV. A shell may have gaps between its marks, so its centre is a mean and needn't be a level. Weight in a distant band can pull a mark far out, and the centre too.", "The shares of the highest filled and the lowest empty state are means over any states that are degenerate with them. Those within 0.3 eV can differ, since a flatter band nearby can outweigh that state.", "The rest of the states lies in shells that aren't named, such as most elements' outer s, or in no orbital, as between the atoms. Most metals' empty p shells aren't projected on, so their neighbours' counts and shares take in part of that weight.", "These states are calculated without spin–orbit coupling, which would split Se 4p.", "The remaining notes are on the crystal's structure and ground state.", "The gap in r²SCAN+rVV10 is typically 20 to 30% too narrow, by our tests."], "structure": {"cell": {"a": 6.882, "b": 11.913, "c": 8.76, "beta": 105.22}, "sites": [["K", "2a", 0, 0, 0], ["Na", "2d", 0, 0.5, 0.5], ["Na", "4h", 0, 0.158, 0.5], ["Al", "8j", 0.0499, 0.3324, 0.1518], ["Se", "4i", 0.2636, 0, 0.7299], ["Se", "8j", 0.2319, 0.323, 0.7273]], "relaxed_in": "r²SCAN+rVV10", "starting_structure": "a calculated one, made by putting other elements into a structure from the Materials Project or the Crystallography Open Database and relaxing it with the learned potential PET-OMat"}, "values": {"filled_shells": {"K 3p": {"electrons_per_atom": 6.0, "centre_eV": -13.88, "lower_mark_eV": -13.9, "upper_mark_eV": -13.4}, "Al 3p": {"electrons_per_atom": 1.8, "centre_eV": null, "lower_mark_eV": null, "upper_mark_eV": -0.9}, "Se 4p": {"electrons_per_atom": 4.9, "centre_eV": -2.74, "lower_mark_eV": -5.1, "upper_mark_eV": -1.3}}, "shares_within_0.3_eV_of_the_valence_band_top_percent": {"Se 4p": 61, "Al 3p": 23, "the rest": 17}, "shares_within_0.3_eV_of_the_conduction_band_bottom_percent": {"Al 3p": 57, "Se 4p": 14, "the rest": 29}, "shares_of_the_highest_filled_state_percent": {"Se 4p": 65, "Al 3p": 18, "the rest": 17}, "shares_of_the_lowest_empty_state_percent": {"Al 3p": 61, "Se 4p": 12, "the rest": 27}}, "ground_state": {"method": "r²SCAN+rVV10", "program": "our DFT code", "energy_above_hull_meV_per_atom": 14, "magnetic_order": "none"}, "notes_on_the_results": {"notes": ["Part of Al 3p lies far down, among the s bands, which pull its lower mark down to −13.0 eV, and can pull its centre too, which comes out at −4.60 eV, so neither is given as a value.", "The highest energy at which K 3p holds most of the states is −13.86 eV, and the next band begins 0.10 eV above that."]}, "run_times": {"this_property": ["Our DFT code, r²SCAN+rVV10 single point with density of states (14 atoms, 75 k-points, 700-point k-mesh for the density of states): 82 s on 16 vCPUs (Intel Xeon)."]}}